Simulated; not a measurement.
{"formula": "SrLa2Pd", "space_group": "Cmcm", "property": "electric field gradients and quadrupole couplings", "method": {"name": "r²SCAN", "program": "our DFT code", "known_error": "In our tests on 74 crystals, none a known magnet or with a U, 83 quadrupole couplings lay typically 10% from the measured ones, but small ones can be far off, and in four salts with nearly degenerate d orbitals Fe's Mössbauer splittings were mostly 1.6 to 3 times too large."}, "notes": ["The gradients are for atoms at rest. Vzz is the tensor's principal value of largest size. A coupling is the size of eQVzz/h, for the isotope's tabulated quadrupole moment Q (Stone, IAEA, INDC(NDS)-0833, 2021).", "The gradient at Pd is what is left of large parts that cancel. In our repeats of gradients over 0.3 × 10²¹ V/m² that passed our other checks, our DFT code's and VASP's sizes differed by over a quarter at 3 of 36 sites of Pd and 12 of 55 of Pt.", "The gradients are those of the magnetic state, whose order, uneven filling of the orbitals or slight distortion can give a site a gradient or an asymmetry that the structure's symmetry forbids. Where it makes a site's atoms differ, the largest is given. An NQR line leaves out the hyperfine field of that order, which would split it.", "The remaining notes are on the crystal's structure and ground state.", "r²SCAN can give a metal moments that are too large, or that the real one lacks, and can choose the wrong order."], "caution": "Some of these results are doubtful; see the notes after them.", "structure": {"cell": {"a": 4.104, "b": 13.144, "c": 10.413}, "sites": [["Sr", "4c", 0, 0.0771, 0.25], ["La", "8f", 0, 0.3522, 0.068], ["Pd", "4c", 0, 0.7758, 0.25]], "relaxed_in": "r²SCAN", "starting_structure": "a calculated one from the Alexandria database"}, "values": {"sites": {"Sr": {"Vzz_1e21_V_per_m2": -3.63, "asymmetry": 0.88, "isotope": "87Sr", "quadrupole_coupling_size_MHz": 26.8, "highest_NQR_line_MHz": 4.17}, "La": {"Vzz_1e21_V_per_m2": 6.3, "asymmetry": 0.68, "Vzz_axis": "at 85° to its shortest bond (to Pd)", "isotope": "139La", "quadrupole_coupling_size_MHz": 31.4, "highest_NQR_line_MHz": 6.39}, "Pd": {"Vzz_1e21_V_per_m2": 10.9, "asymmetry": 0.74, "isotope": "105Pd", "quadrupole_coupling_size_MHz": 173, "highest_NQR_line_MHz": 47.8}}}, "ground_state": {"method": "r²SCAN", "program": "our DFT code", "energy_above_hull_meV_per_atom": 89, "magnetic_order": "ferromagnetic", "kind_of_order_is_decided_in_this_method": false}, "notes_on_the_results": {"notes": ["At Sr and Pd, a coarser mesh of k-points may change the gradient by up to a quarter, or by 0.04 × 10²¹ V/m² where it is small.", "Where the asymmetry is near 1, Vzz's sign and axis say little."]}, "run_times": {"this_property": ["Our DFT code, r²SCAN single point with electric field gradients, 2 runs (8 atoms, spin-polarised): 1.8 min (1,500 k-points) and 2.9 min (648 k-points) on 16 vCPUs."]}}